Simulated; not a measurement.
{"formula": "C12H10N2O", "space_group": "Pc", "property": "band gap under pressure", "method": {"name": "r²SCAN+rVV10, from cells of slightly less and more volume with the shape and atoms relaxed, at 0 K", "program": "dft", "known_error": "In our tests of r²SCAN on nine mostly stiff crystals without moments, the gap's dE/d ln V was on average 1.0 eV from the measured one and its dE/dP 7 meV per GPa, though a soft crystal's error per GPa can be many times that."}, "notes": ["Its molecules, chains or layers are only weakly bound to one another, so the modulus, and any slope per GPa, is rough.", "The remaining notes are on the crystal's structure and ground state.", "In a crystal of molecules, the gap in r²SCAN+rVV10 was typically 35 to 45% narrower than by G₀W₀ in our tests."], "structure": {"cell": {"a": 5.532, "b": 6.179, "c": 14.046, "beta": 106.81}, "sites": [["C", "2a", 0, 0.012, 0], ["C", "2a", 0.0102, 0.1306, 0.2566], ["C", "2a", 0.0751, 0.3524, 0.9336], ["C", "2a", 0.103, 0.1764, 0.5665], ["C", "2a", 0.1683, 0.1729, 0.9917], ["C", "2a", 0.1969, 0.4551, 0.2122], ["C", "2a", 0.2184, 0.2636, 0.2661], ["C", "2a", 0.6673, 0.1874, 0.8938], ["C", "2a", 0.751, 0.3851, 0.1415], ["C", "2a", 0.7758, 0.1927, 0.1941], ["C", "2a", 0.8191, 0.3601, 0.8833], ["C", "2a", 0.9618, 0.4842, 0.6488], ["H", "2a", 0.0291, -0.0209, 0.2969], ["H", "2a", 0.1988, 0.4841, 0.9271], ["H", "2a", 0.3663, 0.1522, 0.0303], ["H", "2a", 0.3592, 0.4439, 0.7175], ["H", "2a", 0.4008, 0.2179, 0.3159], ["H", "2a", 0.4674, 0.1863, 0.8537], ["H", "2a", 0.5689, 0.4383, 0.0945], ["H", "2a", 0.6128, 0.089, 0.1858], ["H", "2a", 0.7399, 0.4967, 0.8362], ["H", "2a", 0.7434, 0.2482, 0.5588], ["O", "2a", 0.3318, 0.2122, 0.5951], ["N", "2a", 0.7531, 0.0172, 0.9523], ["N", "2a", 0.9246, 0.2965, 0.5907]], "relaxed_in": "r²SCAN+rVV10", "starting_structure": "a measured one from the Crystallography Open Database"}, "values": {"gap_slope_with_pressure_meV_per_GPa": -115, "gap_slope_with_log_volume_eV": 1.41, "least_direct_gap_slope_with_log_volume_eV": 1.41, "hydrostatic_bulk_modulus_GPa": 12.3}, "ground_state": {"method": "r²SCAN+rVV10", "program": "dft", "energy_above_hull_meV_per_atom": 187, "band_gap_eV": 2.79, "magnetic_order": "none"}, "notes_on_the_results": {"notes": ["With 2% less and more volume (steps of 0.02 in ln V), and the shape and atoms relaxed, the pressure changes by +0.27 and −0.22 GPa, which is a bulk modulus of 12.3 GPa. Each 1% of volume changes a by 0.43%, b by 0.07% and c by 0.56%, and the angles too.", "The r²SCAN+rVV10 gap changes by −29 meV when squeezed and by +27 meV when stretched, so dE/d ln V is 1.41 eV and dE/dP is −114.9 meV per GPa.", "The gap stays direct, so the least direct gap has nearly the same slope.", "The remaining notes are on the crystal's structure and ground state.", "Its volume ends 8% smaller than in the measured structure from which it began. The calculation leaves out thermal and zero-point expansion."]}, "run_times": {"this_property": ["r²SCAN+rVV10 relaxation in a fixed cell, 9 runs (50 atoms, 80 k-points): from 20 s (1 step) to 1.9 min (9 steps) on 16 vCPUs, summing to 7.5 min.", "r²SCAN+rVV10 single point with band energies, 3 runs (50 atoms, 24 k-points, bands at 28 k-points): 10 to 24 s each on 16 vCPUs, summing to 49 s.", "Together these used 2.2 vCPU-hours."]}}